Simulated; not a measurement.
{"formula": "Sc2FeZn", "space_group": "P4/mmm", "property": "magnetic ordering temperature, exchange couplings and magnons", "method": {"name": "r²SCAN linear response, with a classical Monte Carlo", "program": "The DFT code and UppASD 6.0.2"}, "notes": ["The spins are turned slightly, with all the electrons free to relax, and the energy is mapped on E = −Σ J e·e over pairs of unit vectors, so a positive J favours parallel spins.", "The Curie–Weiss temperature is much rougher than an ordering temperature, and can have the wrong sign where couplings compete.", "A coupling's neighbours are the number of such pairs that an atom of its first site has, on average.", "The remaining notes are on the crystal's structure and ground state.", "r²SCAN puts the magnetic metals Cr, Fe and Co too low in energy beside many of their compounds, so one that has been made can seem unstable, most of all where that element is among its competing phases.", "r²SCAN can give a metal moments that are too large, or that the real one lacks, and can choose the wrong order."], "structure": {"cell": {"a": 3.246, "c": 6.722}, "sites": [["Sc", "2g", 0, 0, 0.2378], ["Fe", "1c", 0.5, 0.5, 0], ["Zn", "1d", 0.5, 0.5, 0.5]], "relaxed_in": "r²SCAN", "starting_structure": "a calculated one, made by putting other elements into a structure from the Materials Project or the Crystallography Open Database and relaxing it with the learned potential PET-OMat"}, "values": {"curie_temperature_K": 778, "mean_field_temperature_K": 1100, "curie_weiss_temperature_K": 1100, "model_keeps_the_order": true, "magnon_bandwidth_meV": 411, "spin_wave_stiffness_meV_Å2": 1450, "exchange_stiffness_pJ_per_m": 9.5, "mean_spins_by_hirshfeld_partitioning_μB": {"Fe": 2.24}, "chief_couplings": [{"pair": "Fe–Fe", "distance_Å": 3.25, "neighbours": 4, "J_meV": 54.4}, {"pair": "Fe–Fe", "distance_Å": 4.59, "neighbours": 4, "J_meV": 5.5}, {"pair": "Fe–Fe", "distance_Å": 6.49, "neighbours": 4, "J_meV": 7.3}, {"pair": "Fe–Fe", "distance_Å": 6.72, "neighbours": 2, "J_meV": 3.4}, {"pair": "Fe–Fe", "distance_Å": 7.26, "neighbours": 8, "J_meV": -1.7}, {"pair": "Fe–Fe", "distance_Å": 7.46, "neighbours": 8, "J_meV": 1.1}, {"pair": "Fe–Fe", "distance_Å": 8.14, "neighbours": 8, "J_meV": 2.1}]}, "ground_state": {"method": "r²SCAN", "program": "dft", "energy_above_hull_meV_per_atom": 97, "magnetic_order": "ferromagnetic"}, "notes_on_the_results": {"notes": ["In this calculation it is a metal. The moments on Sc (0.48 μB) and Zn (0.12 μB) count as induced, and not as spins. Induced moments are by Hirshfeld's partitioning. The spins of Fe are given the atoms' own moments, by Hirshfeld's partitioning, since the DFT code's figure for the moment that turns with each is much smaller, or of the other sign. The magnons depend on that choice, and are rough.", "All of one atom's couplings add up to: Fe +285 meV. The model fades them out between 12 and 24 Å, and each sum is of the faded ones, though the chief couplings are given whole.", "In the model this order is stable against every small turn, so no spiral, canting or other order lies lower.", "The magnons are from linear spin-wave theory without anisotropy. Their stiffness is the geometric mean of three principal values that run from 880 to 1900 meV Å². The stiffness is for the crystal's own net moment, which is 0.51 times the sum of the model's spins. The higher magnons would be broadened by the electrons' spin flips.", "The response is on a k-mesh of 1,800 points, with a smearing of 0.1 eV.", "A metal's distant couplings converge slowly. In our test on 142 metals of up to 16 atoms, by the force theorem, a k-mesh 1.5 times as fine, with the couplings faded out by 36 Å, changed the mean-field temperature by a median 1%. It changed those stiffnesses and magnon speeds that we would give as values by a median 3%, and one in ten by over 14%, and it reversed the order's stability against small turns in 9 of the metals."]}, "run_times": {"this_property": ["r²SCAN single point (4 atoms, 196 k-points, spin-polarised, light settings): 7 s on 4 vCPUs (Intel Xeon).", "r²SCAN single point with exchange couplings (4 atoms, 1,800 k-points, spin-polarised): 3.6 min on 4 vCPUs (Intel Xeon).", "UppASD, classical Heisenberg Monte Carlo temperature scan with the model's ground state and spin waves (1 spin and 419 couplings per cell, supercells of some thousands of spins): 6.9 min on 2 vCPUs (Intel Xeon).", "Together these used 29 vCPU-minutes."]}}